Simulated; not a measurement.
{"formula": "BS2F3", "space_group": "C2/c", "property": "infrared spectrum", "method": {"name": "r²SCAN+rVV10, from the harmonic vibrations at Γ and the Born charges, with the response to a field in r²SCAN", "program": "dft", "known_error": "In our tests of r²SCAN on 200 measured infrared and Raman lines of 41 crystals, half of the frequencies were within 1.6% and nine in ten within 7%, soft ones worst, but no intensity was compared with a measurement."}, "notes": ["By symmetry, the optical modes are 8Ag + 10Bg, seen in Raman spectra alone; and 7Au + 8Bu, seen in infrared spectra alone.", "Only a few kinds of bond are examined in naming a mode's motion, so it may also stretch others.", "The lines are at their harmonic, transverse frequencies, and a negative one is imaginary. Stability away from Γ wasn't calculated. Intensities are areas, averaged over directions and for a mole of the formula as it's written. A relative one has the largest as 100, and is null where symmetry forbids the line. Brackets give the direction of the field that is absorbed. Only the main shares of the kinetic energy are given.", "The remaining notes are on the crystal's structure and ground state.", "The gap of a halide in r²SCAN+rVV10 is typically 25 to 35% too narrow, by our tests."], "caution": "Some of these results are doubtful; see the notes after them.", "values": {"infrared_active_lines": 15, "strongest_line_cm-1": 1460, "its_intensity_km_per_mol": 741, "total_intensity_km_per_mol": 1721, "highest_polar_longitudinal_frequency_cm-1": 1513, "lines": [{"frequency_cm-1": -11, "symmetry": "Bu (⊥ b)", "relative_intensity": 0, "raman_active": false, "kinetic_energy": "F 90%", "motion": "turns BF₃ groups"}, {"frequency_cm-1": 49, "symmetry": "Bu (⊥ b)", "relative_intensity": 0, "raman_active": false, "kinetic_energy": "F 68%, S 28%"}, {"frequency_cm-1": 61, "symmetry": "Bg", "relative_intensity": null, "raman_active": true, "kinetic_energy": "S 63%, F 37%"}, {"frequency_cm-1": 69, "symmetry": "Au (∥ b)", "relative_intensity": 0, "raman_active": false, "kinetic_energy": "F 53%, S 41%"}, {"frequency_cm-1": 71, "symmetry": "Bg", "relative_intensity": null, "raman_active": true, "kinetic_energy": "F 79%", "motion": "shifts BF₃ groups"}, {"frequency_cm-1": 74, "symmetry": "Ag", "relative_intensity": null, "raman_active": true, "kinetic_energy": "F 93%", "motion": "turns BF₃ groups"}, {"frequency_cm-1": 76, "symmetry": "Bu (⊥ b)", "relative_intensity": 0, "raman_active": false, "kinetic_energy": "F 55%, S 39%"}, {"frequency_cm-1": 77, "symmetry": "Au (∥ b)", "relative_intensity": 0, "raman_active": false, "kinetic_energy": "F 81%, S 16%", "motion": "turns BF₃ groups"}, {"frequency_cm-1": 80, "symmetry": "Bg", "relative_intensity": null, "raman_active": true, "kinetic_energy": "F 82%, B 17%", "motion": "shifts BF₃ groups"}, {"frequency_cm-1": 81, "symmetry": "Bu (⊥ b)", "relative_intensity": 0, "raman_active": false, "kinetic_energy": "S 87%"}, {"frequency_cm-1": 93, "symmetry": "Ag", "relative_intensity": null, "raman_active": true, "kinetic_energy": "F 91%", "motion": "shifts BF₃ groups"}, {"frequency_cm-1": 93, "symmetry": "Bg", "relative_intensity": null, "raman_active": true, "kinetic_energy": "F 69%, S 26%"}, {"frequency_cm-1": 108, "symmetry": "Bg", "relative_intensity": null, "raman_active": true, "kinetic_energy": "F 99%", "motion": "turns BF₃ groups"}, {"frequency_cm-1": 109, "symmetry": "Bu (⊥ b)", "relative_intensity": 0, "raman_active": false, "kinetic_energy": "F 56%, S 40%"}, {"frequency_cm-1": 110, "symmetry": "Au (∥ b)", "relative_intensity": 0, "raman_active": false, "kinetic_energy": "S 94%"}, {"frequency_cm-1": 199, "symmetry": "Ag", "relative_intensity": null, "raman_active": true, "kinetic_energy": "S 99%"}, {"frequency_cm-1": 253, "symmetry": "Bg", "relative_intensity": null, "raman_active": true, "kinetic_energy": "S 100%"}, {"frequency_cm-1": 407, "symmetry": "Bg", "relative_intensity": null, "raman_active": true, "kinetic_energy": "S 100%", "motion": "stretches S–S"}, {"frequency_cm-1": 421, "symmetry": "Ag", "relative_intensity": null, "raman_active": true, "kinetic_energy": "S 100%", "motion": "stretches S–S"}, {"frequency_cm-1": 469, "symmetry": "Au (∥ b)", "relative_intensity": 5, "raman_active": false, "kinetic_energy": "F 91%", "motion": "bends BF₃ groups"}, {"frequency_cm-1": 470, "symmetry": "Bg", "relative_intensity": null, "raman_active": true, "kinetic_energy": "F 91%", "motion": "bends BF₃ groups"}, {"frequency_cm-1": 472, "symmetry": "Bu (⊥ b)", "relative_intensity": 4, "raman_active": false, "kinetic_energy": "F 91%", "motion": "bends BF₃ groups"}, {"frequency_cm-1": 474, "symmetry": "Ag", "relative_intensity": null, "raman_active": true, "kinetic_energy": "F 91%", "motion": "bends BF₃ groups"}, {"frequency_cm-1": 564, "symmetry": "Ag", "relative_intensity": null, "raman_active": true, "kinetic_energy": "S 100%", "motion": "stretches S–S"}, {"frequency_cm-1": 566, "symmetry": "Au (∥ b)", "relative_intensity": 1, "raman_active": false, "kinetic_energy": "S 100%", "motion": "stretches S–S"}, {"frequency_cm-1": 626, "symmetry": "Bu (⊥ b)", "relative_intensity": 27, "raman_active": false, "kinetic_energy": "B 84%, F 16%", "motion": "bends BF₃ groups"}, {"frequency_cm-1": 662, "symmetry": "Bg", "relative_intensity": null, "raman_active": true, "kinetic_energy": "B 82%, F 18%", "motion": "bends BF₃ groups"}, {"frequency_cm-1": 878, "symmetry": "Ag", "relative_intensity": null, "raman_active": true, "kinetic_energy": "F 100%", "motion": "stretches B–F symmetrically"}, {"frequency_cm-1": 878, "symmetry": "Au (∥ b)", "relative_intensity": 0, "raman_active": false, "kinetic_energy": "F 100%", "motion": "stretches B–F symmetrically"}, {"frequency_cm-1": 1392, "symmetry": "Au (∥ b)", "relative_intensity": 95, "raman_active": false, "kinetic_energy": "B 75%, F 25%", "motion": "stretches B–F antisymmetrically"}, {"frequency_cm-1": 1405, "symmetry": "Ag", "relative_intensity": null, "raman_active": true, "kinetic_energy": "B 75%, F 25%", "motion": "stretches B–F antisymmetrically"}, {"frequency_cm-1": 1460, "symmetry": "Bu (⊥ b)", "relative_intensity": 100, "raman_active": false, "kinetic_energy": "B 75%, F 25%", "motion": "stretches B–F antisymmetrically"}, {"frequency_cm-1": 1474, "symmetry": "Bg", "relative_intensity": null, "raman_active": true, "kinetic_energy": "B 75%, F 25%", "motion": "stretches B–F antisymmetrically"}]}, "structure": {"cell": {"a": 8.245, "b": 9.477, "c": 5.752, "beta": 104.52}, "sites": [["B", "4e", 0, 0.0995, 0.25], ["S", "8f", 0.0636, 0.4195, 0.9196], ["F", "4e", 0, 0.9595, 0.25], ["F", "8f", 0.1411, 0.1671, 0.332]], "relaxed_in": "r²SCAN+rVV10", "starting_structure": "a calculated one from the Alexandria database"}, "ground_state": {"method": "r²SCAN+rVV10", "program": "dft", "energy_above_hull_meV_per_atom": 57, "magnetic_order": "none"}, "notes_on_the_results": {"notes": ["The second strongest line, at 1392 cm⁻¹, is 95% as strong as the strongest, so a small error could make them change places.", "The Born charges, as means over directions and each element's atoms, are 2.19 for B, 0.05 for S and −0.76 for F. A line's dipole needn't follow from the mean Born charges, since their principal values run from 1.34 to 2.65 for B and from −1.19 to −0.48 for F.", "The lowest vibration at Γ, at 11i cm⁻¹, is too near zero to tell whether the crystal would distort.", "The remaining notes are on the crystal's structure and ground state.", "The crystal's relaxation moved far from the starting structure."]}, "run_times": {"this_property": ["r²SCAN+rVV10 finite-difference Γ-point phonons with their ground state (12 atoms, 75 k-points): 93 s on 16 vCPUs (Intel Xeon).", "r²SCAN DFPT permittivity and Born charges with their ground state (12 atoms, 75 k-points, further k-points of its own for the field's response): 15 s on 16 vCPUs (Intel Xeon).", "Together these used 29 vCPU-minutes."]}}